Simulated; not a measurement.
{"formula": "RbPH2Cl8", "space_group": "P-1", "property": "electric field gradients and quadrupole couplings", "method": {"name": "r²SCAN+rVV10", "program": "dft", "known_error": "In our tests on 74 crystals, 83 quadrupole couplings of various elements lay typically 10% from the measured ones, and within 25% four times in five, though small ones can be far off."}, "notes": ["The gradients are for atoms at rest. Vzz is the tensor's principal value of largest size. A coupling is the size of eQVzz/h, for the isotope's tabulated quadrupole moment Q (Stone, IAEA, INDC(NDS)-0833, 2021). A site's number counts its element's sites in the structure's order.", "Our tests had no ²H.", "The remaining notes are on the crystal's structure and ground state.", "The gap of a halide in r²SCAN+rVV10 is typically 25 to 35% too narrow, by our tests."], "caution": "Some of these results are doubtful; see the notes after them.", "structure": {"cell": {"a": 6.086, "b": 6.193, "c": 7.589, "alpha": 74.53, "beta": 83.72, "gamma": 83.23}, "sites": [["Rb", "1a", 0, 0, 0], ["P", "1g", 0, 0.5, 0.5], ["H", "2i", 0.3913, 0.2112, 0.2759], ["Cl", "2i", 0.0959, 0.5413, 0.7544], ["Cl", "2i", 0.1999, 0.1765, 0.5463], ["Cl", "2i", 0.2811, 0.6663, 0.3562], ["Cl", "2i", 0.4594, 0.2092, 0.1075]], "relaxed_in": "r²SCAN+rVV10", "starting_structure": "a calculated one from the Alexandria database"}, "values": {"sites": {"Rb": {"Vzz_1e21_V_per_m2": 1.92, "asymmetry": 0.34, "isotope": "87Rb", "quadrupole_coupling_size_MHz": 6.21, "highest_NQR_line_MHz": 3.16}, "P": {"Vzz_1e21_V_per_m2": -1.01, "asymmetry": 0.99}, "H": {"Vzz_1e21_V_per_m2": 2.2, "asymmetry": 0.02, "isotope": "2H", "quadrupole_coupling_size_MHz": 0.152, "highest_NQR_line_MHz": 0.115}, "Cl1": {"Vzz_1e21_V_per_m2": 30.5, "asymmetry": 0.07, "Vzz_axis": "towards a neighbouring P", "isotope": "35Cl", "quadrupole_coupling_size_MHz": 60.3, "highest_NQR_line_MHz": 30.2}, "Cl2": {"Vzz_1e21_V_per_m2": 28.6, "asymmetry": 0.22, "Vzz_axis": "towards a neighbouring P", "isotope": "35Cl", "quadrupole_coupling_size_MHz": 56.5, "highest_NQR_line_MHz": 28.5}, "Cl3": {"Vzz_1e21_V_per_m2": 31.7, "asymmetry": 0.03, "Vzz_axis": "towards a neighbouring P", "isotope": "35Cl", "quadrupole_coupling_size_MHz": 62.6, "highest_NQR_line_MHz": 31.3}, "Cl4": {"Vzz_1e21_V_per_m2": 28.6, "asymmetry": 0.1, "Vzz_axis": "towards a neighbouring H", "isotope": "35Cl", "quadrupole_coupling_size_MHz": 56.6, "highest_NQR_line_MHz": 28.3}}}, "ground_state": {"method": "r²SCAN+rVV10", "program": "dft", "energy_above_hull_meV_per_atom": 23, "magnetic_order": "none"}, "notes_on_the_results": {"notes": ["By Löwdin's projections, Cl1's p orbital along the axis of Vzz holds 1.43 electrons, and the two across it 1.96 each on average; Cl3's p orbital along the axis of Vzz holds 1.41 electrons, and the two across it 1.96 each on average; Cl4's p orbital along the axis of Vzz holds 1.41 electrons, and the two across it 1.98 each on average. These counts move charge from anions to cations, so they compare only between sites with like neighbours, and to about 0.03 electron. In our tests such counts followed large changes of a gradient, but not always those of about 10%.", "Where the asymmetry is near 1, Vzz's sign and axis say little.", "The remaining notes are on the crystal's structure and ground state.", "The crystal's strongest bonds, judged by their lengths, formed layers before its relaxation, and now form a three-dimensional network."]}, "run_times": {"this_property": ["r²SCAN+rVV10 single point with electric field gradients (12 atoms, 144 k-points): 5 s on 16 vCPUs (AMD EPYC).", "r²SCAN+rVV10 single point (12 atoms, 144 k-points): 31 s on 16 vCPUs (Intel Xeon).", "Together these used 9.6 vCPU-minutes."]}}